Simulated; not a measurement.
{"formula": "SrMnOSe", "space_group": "P2_1/m", "property": "phonon spectrum", "method": {"name": "harmonic phonons by finite displacements in r²SCAN", "program": "The DFT code for the forces and phonopy 4.13 for the interpolation, with our own scripts for the force constants and sums", "known_error": "In our tests of r²SCAN on magnetic insulators, mostly with a U, the highest optical frequency at Γ, without any longitudinal shift, was typically 1% from the measured one and at worst 35% (17 crystals), and the entropy, which lacks the spins' part, up to 22% too low (4)."}, "notes": ["The force constants are from frozen waves at 8 distinct wavevectors, on a superlattice that is at least 8 Å across.", "The LO–TO splitting is from Born charges and ε∞ found by perturbation theory with PBEsol+U, on the crystal as relaxed in PBEsol+U, with a U of 3.9 eV on Mn, so the longitudinal modes and the highest frequency are less sure than the rest.", "The optical frequencies at Γ are without the shift of the longitudinal modes.", "On a superlattice under 10 Å across the displacements may be off by 5% or more, since it has few of the long waves on which they rest.", "The sums over the modes are given whether or not the crystal survives to each temperature, and leave out anharmonicity, thermal expansion and the spins' part.", "An instability between the calculated wavevectors could be missed, as could a weak one to a uniform strain.", "The Debye temperature is that of a Debye spectrum with the same mean frequency, and can lie far from the usual one, which rests on the sound waves.", "The dispersion's lines are in the reciprocal axes of the conventional cell, and run from Γ up to the wave that doubles the primitive cell. A point with * is interpolated, which is least sure for the lowest branches, and can make a real mode imaginary. At ζ = 0 the longitudinal modes have their shift for that direction. On a superlattice under 10 Å across, a low mode with * can be off by half or more, as one was in our test of HfVGe.", "Wavevectors q are in the reciprocal axes of the conventional cell.", "The remaining notes are on the crystal's structure and ground state.", "r²SCAN can choose the wrong magnetic order, or give one to a crystal that really has none."], "caution": "The crystal's structure or ground state is in some doubt; see the notes after the results.", "structure": {"cell": {"a": 6.951, "b": 4.144, "c": 7.058, "beta": 118.63}, "sites": [["Sr", "2e", 0.1257, 0.25, 0.3666], ["Mn", "2e", 0.5602, 0.25, 0.1704], ["O", "2e", 0.8167, 0.25, 0.4401], ["Se", "2e", 0.6797, 0.25, 0.8797]], "relaxed_in": "r²SCAN", "starting_structure": "a calculated one from the Open Quantum Materials Database"}, "values": {"has_imaginary_modes": false, "highest_frequency_cm-1": 629, "optical_frequencies_at_gamma_cm-1": [74, 83, 90, 94, 106, 114, 119, 133, 158, 180, 187, 187, 197, 210, 224, 305, 327, 329, 356, 562, 606], "highest_longitudinal_frequency_at_gamma_cm-1": 629, "frequencies_at_zone_boundary_cm-1": {"q = (1/2, 0, 1/2)": [33, 44, 73, 78, 80, 80, 82, 86, 111, 125, 145, 157, 174, 185, 188, 200, 220, 222, 310, 327, 355, 362, 562, 624], "q = (1/2, 1/2, 0)": [34, 34, 82, 82, 113, 113, 119, 119, 126, 126, 160, 160, 177, 177, 211, 211, 220, 220, 287, 287, 387, 387, 567, 567], "q = (0, 1/2, 1/2)": [36, 36, 85, 85, 113, 113, 119, 119, 129, 129, 164, 164, 170, 170, 212, 212, 218, 218, 291, 291, 388, 388, 569, 569], "q = (1/2, 0, 0)": [46, 50, 51, 60, 76, 86, 92, 100, 104, 122, 149, 151, 175, 185, 188, 205, 220, 229, 306, 327, 350, 356, 593, 614], "q = (0, 0, 1/2)": [47, 54, 54, 56, 83, 84, 101, 101, 102, 118, 151, 152, 176, 186, 188, 202, 216, 228, 313, 326, 331, 356, 609, 628], "q = (0, 1/2, 0)": [68, 68, 84, 84, 90, 90, 118, 118, 134, 134, 154, 154, 175, 175, 210, 210, 221, 221, 287, 287, 393, 393, 567, 567], "q = (1/2, 1/2, 1/2)": [74, 74, 83, 83, 87, 87, 118, 118, 132, 132, 159, 159, 176, 176, 208, 208, 217, 217, 290, 290, 397, 397, 568, 568]}, "dispersion_cm-1": {"(ζ, 0, 0)": {"ζ = 0": [0, 0, 0, 74, 83, 90, 94, 113, 119, 130, 133, 158, 180, 187, 187, 203, 210, 226, 305, 327, 354, 356, 602, 606], "ζ = 1/8*": [15, 15, 25, 71, 80, 91, 93, 111, 120, 124, 138, 158, 179, 186, 187, 203, 212, 226, 305, 327, 354, 356, 599, 608], "ζ = 1/4*": [29, 30, 47, 65, 74, 92, 92, 107, 114, 120, 143, 155, 177, 186, 188, 204, 216, 227, 306, 327, 352, 356, 596, 611], "ζ = 3/8*": [40, 42, 57, 65, 66, 90, 92, 102, 107, 121, 147, 153, 176, 186, 188, 205, 219, 229, 306, 327, 351, 356, 594, 614], "ζ = 1/2": [46, 50, 51, 60, 76, 86, 92, 100, 104, 122, 149, 151, 175, 185, 188, 205, 220, 229, 306, 327, 350, 356, 593, 614]}, "(0, ζ, 0)": {"ζ = 0": [0, 0, 0, 74, 85, 90, 94, 106, 114, 119, 133, 158, 180, 187, 197, 207, 210, 224, 305, 329, 356, 385, 562, 606], "ζ = 1/8*": [19, 24, 41, 74, 90, 92, 97, 106, 116, 131, 132, 157, 177, 183, 200, 206, 212, 222, 301, 320, 365, 387, 561, 602], "ζ = 1/4*": [41, 47, 62, 83, 87, 100, 108, 109, 127, 131, 146, 156, 171, 180, 204, 206, 216, 219, 293, 307, 379, 392, 558, 591], "ζ = 3/8*": [62, 65, 65, 84, 94, 98, 114, 115, 132, 137, 149, 158, 168, 180, 208, 209, 217, 220, 286, 294, 388, 394, 560, 578], "ζ = 1/2": [68, 68, 84, 84, 90, 90, 118, 118, 134, 134, 154, 154, 175, 175, 210, 210, 221, 221, 287, 287, 393, 393, 567, 567]}, "(0, 0, ζ)": {"ζ = 0": [0, 0, 0, 74, 83, 90, 94, 107, 119, 133, 136, 158, 180, 187, 187, 197, 210, 230, 305, 327, 334, 356, 606, 623], "ζ = 1/8*": [12, 13, 24, 73, 78, 93, 94, 105, 119, 128, 140, 158, 179, 187, 187, 197, 212, 229, 306, 327, 333, 356, 606, 624], "ζ = 1/4*": [26, 27, 47, 71, 71, 94, 97, 100, 119, 121, 144, 156, 178, 186, 188, 198, 215, 229, 309, 327, 332, 356, 607, 626], "ζ = 3/8*": [39, 40, 62, 64, 70, 92, 97, 100, 112, 118, 148, 154, 177, 186, 188, 201, 216, 228, 311, 326, 331, 356, 608, 628], "ζ = 1/2": [47, 54, 54, 56, 83, 84, 101, 101, 102, 118, 151, 152, 176, 186, 188, 202, 216, 228, 313, 326, 331, 356, 609, 628]}}, "density_of_states": {"bin_width_cm-1": 40, "percent_of_modes": [3, 12, 20, 13, 12, 15, 0, 7, 3, 7, 0, 0, 0, 0, 6, 2]}, "mean_frequency_cm-1": 205, "mean_frequency_by_element_cm-1": {"Sr": 128, "Mn": 181, "O": 384, "Se": 126}, "debye_temperature_of_the_mean_frequency_K": 393, "widest_gap_cm-1": 160, "branch_groups": [{"branches": 18, "range_cm-1": [0, 234], "kinetic_energy_percent": {"Se": 33, "Sr": 32, "Mn": 31}}, {"branches": 4, "range_cm-1": [285, 397], "kinetic_energy_percent": {"O": 92}}, {"branches": 2, "range_cm-1": [557, 629], "kinetic_energy_percent": {"O": 83, "Mn": 16}}], "zero_point_energy_meV_per_atom": 38.1, "vibrational_free_energy_meV_per_atom": {"50 K": 37, "100 K": 33, "200 K": 14, "298 K": -15, "600 K": -145, "1000 K": -376}, "vibrational_entropy_J_per_K_mol_atoms": {"50 K": 4.2, "100 K": 11.8, "200 K": 24.0, "298 K": 32.6, "600 K": 49.0, "1000 K": 61.5}, "isochoric_heat_capacity_J_per_K_mol_atoms": {"50 K": 7.4, "100 K": 14.5, "200 K": 20.3, "298 K": 22.4, "600 K": 24.2, "1000 K": 24.7}, "isochoric_specific_heat_at_298_K_J_per_g_K": 0.378, "mean_on_site_force_constant_N_per_m": {"Sr": 107, "Mn": 147, "O": 159, "Se": 89}, "rms_displacement_along_one_axis_at_298_K_Å": {"Sr": 0.115, "Mn": 0.116, "O": 0.115, "Se": 0.119}, "rms_displacement_along_one_axis_at_0_K_Å": {"Sr": 0.045, "Mn": 0.049, "O": 0.061, "Se": 0.047}, "rms_displacement_by_axis_at_298_K_Å": {"Sr": {"a": 0.112, "b": 0.098, "c": 0.11}, "Mn": {"a": 0.116, "b": 0.119, "c": 0.11}, "O": {"a": 0.116, "b": 0.111, "c": 0.113}, "Se": {"a": 0.115, "b": 0.106, "c": 0.111}}}, "ground_state": {"method": "r²SCAN", "program": "dft", "energy_above_hull_meV_per_atom": 70, "magnetic_order": "antiferromagnetic"}, "notes_on_the_results": {"notes": ["The zone's boundary is listed only where a wave doubles the cell. The softest mode there has 37% of its kinetic energy on Sr, 30% on Se and 25% on Mn.", "The forces are those of its calculated antiferromagnetic order at 0 K.", "The remaining notes are on the crystal's structure and ground state.", "The crystal's relaxation began in space group P4/nmm with 8 atoms in the primitive cell, and didn't keep that symmetry.", "The pattern of the opposed spins is in doubt, since the order that was lowest in rougher runs seems to lack a change of structure by which the ground state gained.", "Without a U, the gap in r²SCAN of a compound with moments on an open d shell can be several times too narrow."]}, "run_times": {"this_property": ["r²SCAN single point (8 atoms, 192 k-points, spin-polarised): 54 s on 4 vCPUs (AMD EPYC).", "r²SCAN single point, 64 runs (spin-polarised): from 18 s (8 atoms, 192 k-points) to 61 s (16 atoms, 96 k-points) on 16 vCPUs (AMD EPYC), summing to 37 min.", "PBEsol+U single point, 2 runs (spin-polarised): 15 s (16 atoms, 24 k-points) and 32 s (8 atoms, 224 k-points) on 4 vCPUs (AMD EPYC).", "PBEsol+U single point (16 atoms, 135 k-points, spin-polarised): 17 s on 16 vCPUs (AMD EPYC).", "PBEsol+U relaxation (16 atoms, 24 k-points, spin-polarised, 6 steps): 19 s on 16 vCPUs (AMD EPYC).", "PBEsol+U single point with band energies (8 atoms, 224 k-points, bands at 113 k-points, spin-polarised): 17 s on 16 vCPUs (AMD EPYC).", "PBEsol+U single point with band energies (8 atoms, 224 k-points, bands at 21 k-points, spin-polarised): 35 s on 4 vCPUs (AMD EPYC).", "PBEsol+U DFPT permittivity and Born charges with their ground state (8 atoms, 96 k-points, further k-points of its own for the field's response, spin-polarised): 48 s on 16 vCPUs (AMD EPYC).", "phonopy, phonon spectrum and thermal properties from given force constants (8 atoms): 3 s on 4 vCPUs (AMD EPYC).", "phonopy, phonon density of states from given force constants (8 atoms): 2 s on 4 vCPUs (AMD EPYC).", "phonopy, phonon dispersion from given force constants (8 atoms): 1 s on 4 vCPUs (AMD EPYC).", "Together these used 10 vCPU-hours."]}}